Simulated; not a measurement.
{"formula": "KCoO2", "space_group": "I-42d", "property": "magnetic ordering temperature, exchange couplings and magnons", "method": {"name": "r²SCAN linear response, with a classical Monte Carlo", "program": "The DFT code and UppASD 6.0.2"}, "notes": ["The spins are turned slightly, with all the electrons free to relax, and the energy is mapped on E = −Σ J e·e over pairs of unit vectors, so a positive J favours parallel spins.", "The magnons are from linear spin-wave theory without anisotropy.", "The response leaves out the U with which the crystal was relaxed.", "The Curie–Weiss temperature is much rougher than an ordering temperature, and can have the wrong sign where couplings compete.", "A coupling's neighbours are the number of such pairs that an atom of its first site has, on average.", "With the same couplings, quantum spins S would have mean-field and Curie–Weiss temperatures (S + 1)/S times as large as these classical ones.", "The remaining notes are on the crystal's structure and ground state.", "In our tests on oxides, the gap in r²SCAN with a U missed measured ones by 0.5 eV on average, and was about as often too wide as too narrow.", "r²SCAN+U can choose the wrong magnetic order, or give one to a crystal that really has none."], "caution": "Some of these results are doubtful; see the notes after them.", "values": {"neel_temperature_K": 766, "mean_field_temperature_K": 1150, "curie_weiss_temperature_K": -1040, "model_keeps_the_order": true, "magnon_bandwidth_meV": 179, "fastest_magnon_speed_km_per_s": 53, "mean_spins_with_what_they_induce_μB": {"Co": 3.48}, "chief_couplings": [{"pair": "Co–Co", "distance_Å": 3.39, "neighbours": 4, "spins": "opposed", "J_meV": -70.6}, {"pair": "Co–Co", "distance_Å": 5.4, "neighbours": 8, "spins": "parallel", "J_meV": 1.8}, {"pair": "Co–Co", "distance_Å": 6.03, "neighbours": 4, "spins": "opposed", "J_meV": -0.6}]}, "structure": {"cell": {"a": 5.784, "c": 7.062}, "sites": [["K", "4a", 0, 0, 0], ["Co", "4b", 0, 0, 0.5], ["O", "8d", 0.3716, 0.25, 0.125]], "relaxed_in": "r²SCAN+U (U = 2.3 eV on Co)", "starting_structure": "a calculated one from the Open Quantum Materials Database"}, "ground_state": {"method": "r²SCAN+U", "program": "dft", "energy_above_hull_meV_per_atom": 18, "magnetic_order": "antiferromagnetic"}, "notes_on_the_results": {"notes": ["In this calculation it is an insulator, with a gap of 0.28 eV. That is judged on a k-mesh, between whose points so narrow a gap may close.", "All of one atom's couplings add up to: Co +299 meV. In such a sum each counts as positive where it favours this order. The model fades them out between 7 and 14 Å, and each sum is of the faded ones, though the chief couplings are given whole. In the model, parallel spins lie 283 meV per spin above this order, with the structure held.", "In the model this order is stable against every small turn, so no spiral, canting or other order lies lower.", "The response is on a k-mesh of 216 points, with a smearing of 0.05 eV.", "The remaining notes are on the crystal's structure and ground state.", "The crystal lies 18 meV per atom above another structure of this formula, a measured one (COD 1527585) in space group P4/nmm."]}, "run_times": {"this_property": ["r²SCAN single point (8 atoms, 5×5×5 k-mesh, spin-polarised, light settings): 19 s on 4 vCPUs (AMD EPYC).", "r²SCAN single point with exchange couplings (8 atoms, 6×6×6 k-mesh, spin-polarised): 3.7 min on 4 vCPUs (Intel Xeon).", "UppASD, classical Heisenberg Monte Carlo temperature scan with the model's ground state and spin waves (2 spins and 202 couplings per cell, supercells of some thousands of spins): 2.8 min on 2 vCPUs (AMD EPYC).", "Together these used 22 vCPU-minutes."]}}